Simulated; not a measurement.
{"material": "amorphous W₅₃B₃₇N₅Ta₅", "nominal_atomic_percent": {"B": 37.0, "N": 5.0, "Ta": 5.0, "W": 53.0}, "how_its_cells_were_made": "The learned potential PET-MAD-S 1.6 cooled 6 melts of about 100 atoms (starting temperature 4400 to 4500 K) at 120 K/ps, with its pressure corrected to DFT's, to 45% of their starting temperature, and then to 300 K in a few ps. VASP, in r²SCAN at one k-point, without spin, then relaxed each glass's atoms and volume at 0 K. Springs keep nitrogen atoms from pairing while a cell is hot, so a real melt might lose that nitrogen as gas. So fast a quench leaves more disorder than a real glass has, and the composition may really crystallise or unmix.", "cell": "Number 6 of 6. One cell's values scatter about the glass's.", "atoms_in_the_cell": {"B": 38, "N": 5, "Ta": 5, "W": 54}, "structure": {"method": "A learned potential's quench, relaxed in r²SCAN by VASP.", "cubic_cell_side_angstrom": 10.726, "positions_angstrom": {"B": [[5.88, 9.26, 5.15], [2.02, 10.67, 9.18], [1.42, 2.1, 7.27], [9.3, 8.8, 3.57], [0.84, 6.02, 5.45], [10.03, 3.44, 3.93], [5.96, 5.38, 8.56], [4.24, 4.22, 6.66], [9.45, 3.69, 10.33], [10.51, 4.11, 0.95], [8.69, 8.44, 10.44], [7.65, 3.96, 5.79], [8.67, 6.86, 7.33], [2.96, 5.54, 2.75], [7.26, 4.89, 1.72], [7.39, 10.02, 5.72], [3.04, 9.43, 3.85], [5.55, 7.58, 5.71], [10.27, 4.52, 2.62], [6.8, 6.41, 0.76], [5.25, 8.56, 9.38], [8.12, 9.53, 1.03], [8.74, 0.46, 0.13], [6.24, 6.42, 4.37], [10.71, 5.24, 7.96], [6.12, 1.02, 8.24], [0.64, 8.66, 8.06], [4.6, 1.56, 1.36], [8.38, 3.1, 7.06], [9.85, 1.73, 3.66], [0.93, 10.29, 1.73], [7.15, 2.36, 5.98], [2.4, 0.02, 2.84], [4.98, 0.02, 0.45], [3.83, 4.15, 3.5], [9.36, 0.5, 9.14], [3.28, 3.73, 5.18], [1.24, 7.56, 0.1]], "N": [[4.3, 7.43, 1.61], [1.76, 2.23, 0.63], [0.72, 10.69, 5.56], [3.64, 0.1, 6.58], [3.46, 5.46, 7.13]], "Ta": [[3.39, 6.32, 0.11], [5.84, 8.59, 0.95], [3.22, 3.58, 1.24], [2.57, 8.6, 1.69], [6.07, 4.46, 10.55]], "W": [[4.67, 10.68, 2.81], [9.39, 10.59, 5.09], [7.12, 7.15, 9.35], [10.27, 2.84, 8.14], [4.82, 8.07, 3.56], [10.59, 1.74, 10.66], [2.57, 8.53, 9.31], [1.67, 4.21, 6.86], [5.58, 0.67, 5.86], [6.13, 3.26, 7.69], [10.49, 7.91, 6.07], [3.33, 1.98, 3.87], [4.5, 7.12, 7.87], [7.95, 7.85, 5.28], [0.56, 2.1, 5.34], [8.78, 2.96, 1.85], [0.24, 9.72, 10.18], [10.25, 7.08, 9.28], [6.94, 10.17, 9.69], [7.97, 4.92, 3.8], [2.06, 7.35, 4.17], [1.05, 5.89, 1.58], [8.1, 0.89, 7.23], [5.6, 3.6, 4.97], [7.2, 9.88, 3.37], [2.21, 2.16, 9.22], [6.34, 8.98, 7.38], [2.76, 0.4, 0.54], [9.07, 9.12, 8.06], [5.25, 5.66, 2.42], [3.73, 8.97, 5.97], [6.86, 0.86, 1.3], [4.22, 10.49, 8.53], [9.69, 4.87, 5.97], [7.85, 2.18, 9.65], [0.35, 0.22, 7.52], [5.89, 3.07, 2.36], [5.01, 1.94, 9.94], [3.51, 2.11, 6.68], [6.74, 5.91, 6.58], [0.78, 9.55, 3.87], [7.65, 1.68, 3.99], [1.77, 6.8, 7.39], [3.8, 4.35, 8.91], [9.55, 0.13, 2.17], [10.21, 8.21, 1.48], [4.0, 5.94, 5.13], [10.14, 6.6, 3.7], [8.96, 5.75, 0.58], [0.9, 4.65, 9.84], [1.44, 4.43, 4.0], [7.63, 7.3, 2.66], [1.06, 1.77, 2.51], [8.45, 4.86, 8.64]]}}, "density": {"method": "The volume that VASP's r²SCAN gave after the learned potential's quench.", "known_error": "Against 31 measured amorphous metals it was 3% high on average, and its root-mean-square error in a change was 9%.", "g_per_cm3": 15.2}, "resistivity": {"method": "Calculated by the Kubo–Greenwood formula, in r²SCAN without spin, by our plane-wave PAW DFT code, at 500 eV on a shifted 3×3×3 mesh. The formula's delta function is broadened to a half-width of 0.1 eV at 1/e of its height. The conductivity is averaged over the axes. The structure is VASP's relaxed one, with no thermal motion, so the temperature enters only by the Fermi function. Spin–orbit coupling, localisation beyond the cell, and a real sample's impurities, voids and surfaces are left out.", "known_error": "It narrowly missed our bar on 93 measured amorphous metals with under 40% of Mn, Fe and Co. It was about 10% low on average, and the root-mean-square error of the logarithm was 26% (32% among films), against 53% for one constant. By a split made afterwards, the 71 that are based on transition metals give 21% against 28%, with 83% of clearly different pairs in the right order, where our bar is 85%. All ten that measure over 300 µΩ cm came out at 0.4 to 0.7 of that. Only one of the 93 held nitrogen, and none was a boride or phosphide of an early transition metal.", "cautions": ["Some of these results are doubtful; see the notes after them."], "at_300_k_microohm_cm": 213.0, "at_other_broadenings_microohm_cm": {"0.05 eV": 223.0, "0.2 eV": 208.0, "0.4 eV": 184.0}, "notes_on_the_results": {"cautions": ["In this cell, the program found no broadening at which the conductivity is level at 300 K.", "The ten checked alloys that were calculated at over 200 µΩ cm came out at 0.5 to 1.4 of their measured values, and mostly too low."]}}, "density_of_states": {"method": "Our sums over the same levels, in r²SCAN without spin, by our plane-wave PAW DFT code, each broadened by exp(−x²/s²) with s = 0.15 eV, and counting both spins.", "known_error": "It wasn't checked against measurements. A measured Sommerfeld coefficient is larger than the bare one, by the electrons' coupling to vibrations and spins.", "at_the_fermi_level_per_ev_and_atom": 0.35}, "run_times": ["r²SCAN ground state and Kubo–Greenwood sums in our DFT code (102 atoms): 142 s on 16 vCPUs (AMD EPYC)."]}